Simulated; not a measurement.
{"material": "amorphous SiO₂/largely crystalline HfO₂ with an oxide layer of 75% Eu and 25% U", "family": "dipole layers between amorphous silica and largely crystalline hafnia", "design": {"dopant": "Eu", "codopant": "U", "share": 25}, "added_cations_1e14_per_cm2": {"Eu": 5.44, "U": 1.81}, "method": "Learned potentials made this structure. NEP89 quenched the two films, and PET-MAD relaxed them, and then, with every mass set to 25 u, melted the middle of the stack at 5000 K, held it at 3200 K for 4.5 ps, cooled it to 1400 K in 9 ps and then to 100 K, and relaxed it. r²SCAN in VASP at 420 eV (PAW, Γ point, dipole correction) then relaxed it for up to 12 steps, towards 0.12 eV/Å. Atoms tagged 0 stayed where the potentials put them, and those tagged 2 moved as one body. A threshold shift is the vacuum step of a blank, which is the same stack with a layer of HfO₂, less this stack's. The learned potential is poor for open 4f shells, so it melted Y in place of Eu, and only the DFT relaxation tells the two apart. There Eu is trivalent, with its 4f electrons held in the core, so their levels are left out of the gap. Our DFT code has no PAW file of Eu, Gd or Yb with 4f in the core, so VASP calculated these cells. The undoped ones are our DFT code's.", "check_against_measurements": "This method missed its check: for six elements, differences between mean shifts were 0.32 V off, where 0.25 was allowed and predicting no change gives 0.44. That supports a large change's direction, and not its size. The other quantities are unchecked. No measured shift was compared for Eu. No measured shift was compared for U.", "limits": "There is no silicon channel, gate metal or fixed charge, and the layer was put at the interface by hand. The potentials have no explicit long-range electrostatics. PET-MAD's energies favour large dipoles more than r²SCAN's do, so it probably exaggerates differences between layers. The slab's free faces can set its gap. The melt's height is fixed by an assumed volume for each oxide, which the added thickness mostly repeats.", "note": "This is one small glass. Its step scatters from glass to glass by 0.6 to 1.2 V, depending on the layer, so only the mean of many is a prediction. A state's shares are of its weight inside VASP's PAW spheres, and another division would give other shares.", "zero_of_the_shifts": "The blank only adds HfO₂ to HfO₂, which should shift nothing, yet its vacuum step lies 0.26 ± 0.05 V from that of the stack with no layer, for an unknown cause. So the zero of these shifts is unsure by about that much, and those from the blank were mostly more negative than the measured ones.", "threshold_shift_of_all_cells_V": {"mean": -0.337, "standard_error": 0.071, "cells": 123, "mean_from_the_stack_with_no_layer": -0.099}, "left_out_of_the_mean_because": "the gap was under 0.2 eV", "r2SCAN": {"vacuum_step_hafnia_less_silica_eV": -2.822, "slab_gap_eV": 0.016, "highest_filled_state_shares": {"O": 0.98, "Si": 0.02, "Hf": 0.0, "Eu": 0.0, "U": 0.0}, "lowest_empty_state_shares": {"O": 0.06, "Si": 0.0, "Hf": 0.02, "Eu": 0.0, "U": 0.92}, "threshold_shift_V": 1.483, "largest_force_left_eV_per_angstrom": 0.596, "dopants": {"Eu": {"effective_coordination_number": 4.98, "oxygen_bond_angstrom": 2.296, "share_of_its_oxygens_on_Si": 0.37, "share_of_its_oxygens_on_Hf": 0.52}, "U": {"effective_coordination_number": 5.39, "oxygen_bond_angstrom": 2.078, "share_of_its_oxygens_on_Si": 0.25, "share_of_its_oxygens_on_Hf": 0.5}}, "Si_O_Si_bridges": 43, "oxygens_on_one_Si": 11, "O_O_bonds": 0}, "structure_from_the_learned_potentials": {"cell_angstrom": [10.5, 10.5, 30.0], "elements": "O Si O O O O Si O O O Si O O O Si O O Si O Si O Si O O O Si O Si Si O Si Si O O O O Si O O O O O Si O O O O O Si Si Si Si O O O O O O O O Si O O Si Si Si O O Si O Si O Hf O O O Hf Hf Hf O O O Hf Hf O O O Hf Hf O O Hf O O O O Hf O O Hf Hf Hf O O O O O O Hf O Hf O O O O O Hf O Hf Hf O Hf O Hf O O O O O O Hf O Hf O O O O O Hf Hf O O O O Eu U O O O O O Eu O O O Eu U Eu O Eu O O O O O Eu O", "tags": "10101111011001011011101010001011110111000010000100101010010000010110110022222221112212211212111112211222112221112121212121212121221122121211121111111111111111111111111", "positions_angstrom": [[6.105, 1.678, 13.897], [9.276, 6.598, 8.95], [2.077, 9.907, 10.813], [2.996, 5.014, 5.233], [7.137, 1.941, 11.329], [8.334, 8.029, 12.326], [9.357, 4.096, 13.428], [10.158, 9.711, 11.713], [1.563, 6.036, 6.964], [8.832, 6.208, 10.432], [0.887, 0.216, 11.43], [9.256, 2.443, 7.518], [2.486, 1.594, 8.958], [4.058, 8.627, 11.566], [8.118, 1.306, 7.407], [7.746, 10.016, 10.734], [0.165, 2.762, 17.558], [5.619, 5.34, 8.504], [3.695, 0.725, 12.14], [3.782, 10.09, 10.748], [7.947, 3.408, 13.287], [3.418, 9.474, 7.487], [2.585, 2.918, 13.421], [8.483, 7.932, 8.432], [4.347, 5.961, 12.405], [4.455, 5.193, 5.936], [5.246, 6.572, 5.574], [1.819, 4.564, 6.301], [6.36, 5.781, 18.004], [4.248, 5.209, 7.594], [2.842, 1.285, 13.379], [1.424, 2.545, 9.786], [9.78, 4.307, 15.005], [0.086, 3.409, 12.664], [0.328, 7.123, 8.897], [6.888, 5.883, 12.11], [8.55, 9.614, 12.052], [2.074, 3.501, 10.934], [0.644, 3.569, 8.805], [4.739, 2.2, 7.65], [10.146, 8.079, 6.522], [4.772, 8.794, 6.911], [8.341, 6.496, 11.936], [6.522, 4.073, 7.985], [7.016, 1.912, 6.373], [3.622, 9.763, 9.09], [6.17, 6.789, 8.032], [5.296, 0.276, 10.39], [5.922, 2.996, 6.894], [5.887, 7.631, 6.659], [6.797, 0.76, 10.278], [8.675, 8.676, 7.006], [1.284, 0.698, 12.984], [8.685, 10.321, 7.055], [0.432, 1.482, 10.521], [0.257, 4.085, 6.198], [2.465, 3.141, 6.822], [9.312, 5.694, 12.986], [2.119, 8.528, 7.34], [7.323, 1.287, 8.821], [10.026, 3.853, 7.651], [3.101, 0.407, 6.754], [5.366, 3.873, 5.634], [5.527, 5.158, 11.676], [0.922, 7.451, 7.403], [6.636, 2.586, 12.717], [5.511, 3.675, 12.265], [9.201, 5.213, 8.051], [1.668, 3.883, 12.473], [5.359, 5.239, 10.07], [3.167, 1.871, 7.502], [7.318, 8.254, 6.169], [9.634, 2.426, 23.237], [8.28, 9.43, 24.698], [3.029, 5.926, 24.708], [8.279, 5.926, 24.699], [9.647, 5.925, 23.23], [6.978, 4.174, 24.337], [9.647, 9.427, 23.229], [6.787, 5.89, 21.067], [2.592, 6.69, 15.192], [6.295, 4.391, 18.929], [1.732, 7.676, 24.337], [6.984, 7.677, 24.329], [10.365, 5.854, 17.214], [8.221, 0.69, 22.747], [5.83, 2.428, 24.765], [5.259, 2.474, 18.931], [7.831, 7.5, 20.689], [2.971, 4.169, 22.756], [9.306, 2.455, 21.129], [1.725, 0.678, 24.345], [1.146, 4.494, 19.778], [1.725, 9.502, 20.891], [6.868, 9.342, 20.624], [9.103, 4.178, 19.084], [7.767, 4.216, 20.673], [0.577, 2.426, 24.767], [5.5, 4.174, 22.953], [9.606, 0.796, 17.093], [2.931, 4.022, 20.601], [4.395, 5.927, 23.235], [0.251, 4.174, 22.954], [5.839, 5.932, 24.757], [3.977, 0.612, 18.967], [1.33, 0.791, 19.05], [2.983, 7.678, 22.753], [5.499, 0.68, 22.953], [4.383, 2.428, 23.244], [1.639, 2.391, 21.019], [2.765, 0.737, 20.621], [6.8, 2.446, 20.568], [5.84, 9.425, 24.759], [4.242, 9.418, 21.027], [5.51, 7.678, 22.941], [8.467, 10.365, 13.46], [6.978, 0.679, 24.336], [3.676, 5.916, 20.974], [4.394, 9.428, 23.237], [0.17, 9.379, 19.564], [3.021, 2.429, 24.726], [2.938, 7.792, 20.619], [8.222, 4.167, 22.748], [0.18, 2.561, 19.618], [0.588, 5.93, 24.761], [10.362, 9.368, 17.612], [3.028, 9.429, 24.709], [6.576, 0.64, 18.889], [0.251, 0.681, 22.954], [2.97, 0.69, 22.758], [9.115, 4.059, 16.914], [4.211, 2.394, 21.053], [1.726, 4.174, 24.344], [8.271, 2.428, 24.716], [9.803, 7.903, 15.136], [0.262, 7.677, 22.944], [9.19, 7.7, 19.171], [8.234, 7.679, 22.744], [7.913, 0.718, 20.618], [10.416, 5.968, 19.218], [9.366, 9.512, 21.11], [0.587, 9.424, 24.76], [8.186, 10.082, 16.356], [3.826, 8.114, 18.776], [8.751, 7.972, 16.928], [5.395, 9.447, 18.997], [1.474, 8.322, 13.469], [3.235, 0.89, 14.909], [5.369, 9.452, 17.014], [9.373, 5.928, 21.064], [6.604, 7.279, 18.793], [10.429, 9.833, 14.279], [4.979, 2.04, 17.018], [8.16, 2.304, 16.619], [0.625, 0.752, 15.853], [6.416, 0.899, 15.789], [3.215, 7.492, 13.104], [4.043, 7.583, 16.407], [3.426, 3.314, 18.779], [0.552, 6.255, 14.757], [9.328, 0.816, 19.18], [7.72, 5.64, 17.086], [4.558, 8.189, 14.388], [1.706, 5.44, 12.91], [1.245, 7.447, 19.574], [2.633, 1.572, 16.858], [5.071, 5.924, 17.102]]}, "structure_after_r2SCAN": {"cell_angstrom": [10.5, 10.5, 30.0], "elements": "O Si O O O O Si O O O Si O O O Si O O Si O Si O Si O O O Si O Si Si O Si Si O O O O Si O O O O O Si O O O O O Si Si Si Si O O O O O O O O Si O O Si Si Si O O Si O Si O Hf O O O Hf Hf Hf O O O Hf Hf O O O Hf Hf O O Hf O O O O Hf O O Hf Hf Hf O O O O O O Hf O Hf O O O O O Hf O Hf Hf O Hf O Hf O O O O O O Hf O Hf O O O O O Hf Hf O O O O Eu U O O O O O Eu O O O Eu U Eu O Eu O O O O O Eu O", "tags": "10101111011001011011101010001011110111000010000100101010010000010110110022222221112212211212111112211222112221112121212121212121221122121211121111111111111111111111111", "positions_angstrom": [[6.026, 1.736, 13.813], [9.276, 6.598, 8.95], [2.084, 9.893, 10.827], [2.996, 5.014, 5.233], [7.186, 1.867, 11.311], [8.385, 8.056, 12.442], [9.347, 4.082, 13.398], [10.163, 9.712, 11.723], [1.563, 6.036, 6.964], [8.823, 6.277, 10.45], [0.889, 0.214, 11.42], [9.256, 2.443, 7.518], [2.486, 1.594, 8.958], [4.043, 8.632, 11.601], [8.118, 1.306, 7.407], [7.759, 9.942, 10.669], [0.145, 2.801, 17.552], [5.619, 5.34, 8.504], [3.693, 0.752, 12.113], [3.79, 10.091, 10.741], [7.949, 3.39, 13.232], [3.418, 9.474, 7.487], [2.599, 2.95, 13.403], [8.483, 7.932, 8.432], [4.338, 5.933, 12.406], [4.455, 5.193, 5.936], [5.246, 6.572, 5.574], [1.819, 4.564, 6.301], [6.336, 5.784, 17.973], [4.248, 5.209, 7.594], [2.849, 1.312, 13.357], [1.418, 2.539, 9.768], [9.723, 4.271, 14.991], [0.101, 3.411, 12.666], [0.328, 7.123, 8.897], [6.874, 5.974, 12.143], [8.54, 9.624, 12.017], [2.068, 3.494, 10.914], [0.644, 3.569, 8.805], [4.739, 2.2, 7.65], [10.146, 8.079, 6.522], [4.772, 8.794, 6.911], [8.345, 6.544, 11.956], [6.522, 4.073, 7.985], [7.016, 1.912, 6.373], [3.622, 9.763, 9.09], [6.17, 6.789, 8.032], [5.314, 0.232, 10.41], [5.922, 2.996, 6.894], [5.887, 7.631, 6.659], [6.812, 0.706, 10.248], [8.675, 8.676, 7.006], [1.294, 0.722, 12.969], [8.685, 10.321, 7.055], [0.428, 1.47, 10.504], [0.257, 4.085, 6.198], [2.465, 3.141, 6.822], [9.305, 5.679, 12.969], [2.119, 8.528, 7.34], [7.323, 1.287, 8.821], [10.026, 3.853, 7.651], [3.101, 0.407, 6.754], [5.366, 3.873, 5.634], [5.56, 5.197, 11.656], [0.922, 7.451, 7.403], [6.647, 2.585, 12.636], [5.565, 3.691, 12.157], [9.201, 5.213, 8.051], [1.674, 3.895, 12.437], [5.375, 5.305, 10.07], [3.167, 1.871, 7.502], [7.318, 8.254, 6.169], [9.576, 2.446, 23.194], [8.221, 9.45, 24.655], [2.971, 5.946, 24.665], [8.221, 5.945, 24.656], [9.589, 5.945, 23.188], [6.92, 4.193, 24.294], [9.589, 9.447, 23.186], [6.76, 5.894, 21.032], [2.607, 6.64, 15.092], [6.253, 4.41, 18.916], [1.674, 7.696, 24.294], [6.926, 7.696, 24.286], [10.356, 5.833, 17.203], [8.163, 0.71, 22.704], [5.771, 2.448, 24.722], [5.229, 2.504, 18.915], [7.794, 7.494, 20.656], [2.913, 4.188, 22.713], [9.262, 2.477, 21.104], [1.666, 0.698, 24.302], [1.111, 4.525, 19.758], [1.69, 9.52, 20.851], [6.842, 9.346, 20.604], [9.071, 4.2, 19.066], [7.729, 4.218, 20.636], [0.519, 2.446, 24.724], [5.442, 4.194, 22.91], [9.59, 0.838, 17.081], [2.876, 4.043, 20.559], [4.337, 5.946, 23.192], [0.193, 4.194, 22.911], [5.781, 5.951, 24.714], [3.934, 0.628, 18.945], [1.28, 0.822, 19.05], [2.925, 7.698, 22.71], [5.441, 0.7, 22.91], [4.324, 2.447, 23.201], [1.594, 2.424, 20.986], [2.701, 0.771, 20.585], [6.77, 2.456, 20.533], [5.782, 9.445, 24.716], [4.202, 9.432, 20.997], [5.452, 7.698, 22.898], [8.409, 10.487, 13.364], [6.92, 0.699, 24.293], [3.596, 5.942, 20.953], [4.336, 9.448, 23.194], [0.13, 9.371, 19.539], [2.962, 2.449, 24.682], [2.872, 7.809, 20.589], [8.164, 4.187, 22.706], [0.139, 2.597, 19.596], [0.53, 5.95, 24.718], [10.308, 9.406, 17.609], [2.97, 9.449, 24.666], [6.552, 0.63, 18.896], [0.193, 0.7, 22.911], [2.912, 0.71, 22.715], [9.088, 4.068, 16.886], [4.151, 2.407, 21.032], [1.668, 4.193, 24.301], [8.213, 2.448, 24.673], [9.732, 7.895, 15.146], [0.203, 7.697, 22.901], [9.166, 7.705, 19.167], [8.176, 7.698, 22.7], [7.898, 0.74, 20.588], [10.374, 5.978, 19.181], [9.328, 9.541, 21.083], [0.529, 9.443, 24.717], [8.254, 10.139, 16.176], [3.784, 8.141, 18.776], [8.614, 8.012, 16.909], [5.365, 9.474, 19.021], [1.449, 8.302, 13.5], [3.256, 0.928, 14.891], [5.469, 9.424, 17.038], [9.329, 5.941, 21.038], [6.581, 7.286, 18.763], [10.352, 9.847, 14.281], [4.993, 2.056, 17.037], [8.156, 2.342, 16.617], [0.609, 0.802, 15.862], [6.411, 0.916, 15.691], [3.189, 7.459, 13.054], [3.955, 7.619, 16.405], [3.398, 3.345, 18.769], [0.504, 6.244, 14.737], [9.282, 0.858, 19.162], [7.699, 5.634, 17.068], [4.482, 8.263, 14.367], [1.713, 5.464, 12.834], [1.212, 7.454, 19.551], [2.586, 1.703, 16.835], [5.061, 5.947, 17.059]]}, "run_times": ["melt and quench of 2 cells with the learned potential PET-MAD, 64 runs (167 atoms): 3,577 to 6,317 s each on 4 vCPUs (AMD EPYC, Intel Xeon).", "r²SCAN relaxation in VASP, 128 runs (167 atoms): 1,064 to 16,756 s each on 16 vCPUs (AMD EPYC, Intel Xeon).", "HSE06 single point in VASP, 4 runs (167 atoms): 1,799 to 2,546 s each on 16 vCPUs (AMD EPYC)."]}